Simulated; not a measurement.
{"formula": "Zr3NiPd3As4", "space_group": "Pm", "property": "orbital make-up of the electronic states", "method": {"name": "r²SCAN, with Löwdin's projections of the states", "program": "our DFT code", "known_error": "In our tests on 61 crystals, our DFT code and VASP agreed within 0.05 eV on a centre and 1 point on a share nine times in ten, but another choice of orbitals often changes a share by 10 to 60% of itself, and typically moves a centre by 0.1 eV, or by 0.3 for an early metal's d and 0.7 for a metal's p."}, "notes": ["Our DFT code projects the states on free atoms' orbitals, made orthogonal by Löwdin's method, and our own script averages over energy, so counts and shares are approximate.", "A shell's centre is the mean energy of the middle 80% of its filled states, over all its element's atoms, and its marks are the means around their 10% and 90% points. Its count includes its share of the bonds, so a formally empty shell has one too.", "Energies are from the Fermi level, and states are counted down to −12 eV, or −17 for Zr 4d, As 4s and As 4p. A shell may have gaps between its marks, so its centre is a mean and needn't be a level. Weight in a distant band can pull a mark far out, and the centre too.", "Densities of states are of both spins, and are converged to about 5%, except beside narrow peaks and in dips. Those at the Fermi level are averaged over about 0.1 eV, so beside a steep edge they take in its tail.", "The rest of the states lies in shells that aren't named, such as most elements' outer s, or in no orbital, as between the atoms. Most metals' empty p shells aren't projected on, so their neighbours' counts and shares take in part of that weight."], "structure": {"cell": {"a": 6.604, "b": 3.902, "c": 7.593, "beta": 90.37}, "sites": [["Zr", "1a", 0, 0, 0], ["Zr", "1a", 0.4951, 0, 0.8688], ["Zr", "1b", 0.5673, 0.5, 0.4898], ["Ni", "1b", 0.6633, 0.5, 0.1232], ["Pd", "1a", 0.4045, 0, 0.2401], ["Pd", "1a", 0.8814, 0, 0.6126], ["Pd", "1b", 0.1794, 0.5, 0.7362], ["As", "1a", 0.2789, 0, 0.5508], ["As", "1a", 0.7927, 0, 0.2916], ["As", "1b", 0.2811, 0.5, 0.0623], ["As", "1b", 0.78, 0.5, 0.8192]], "relaxed_in": "r²SCAN", "starting_structure": "a calculated one from the Open Quantum Materials Database"}, "values": {"filled_shells": {"Zr 4d": {"electrons_per_atom": 3.1, "centre_eV": -2.96, "lower_mark_eV": -7.6, "upper_mark_eV": -0.7}, "Ni 3d": {"electrons_per_atom": 8.9, "centre_eV": -2.03, "lower_mark_eV": -3.7, "upper_mark_eV": -0.9}, "Pd 4d": {"electrons_per_atom": 9.2, "centre_eV": -3.72, "lower_mark_eV": -5.5, "upper_mark_eV": -1.7}, "As 4s": {"electrons_per_atom": 1.5, "centre_eV": -12.07, "lower_mark_eV": -12.7, "upper_mark_eV": -7.8}, "As 4p": {"electrons_per_atom": 3.7, "centre_eV": -4.12, "lower_mark_eV": -6.2, "upper_mark_eV": -1.2}}, "states_at_the_fermi_level_per_eV_per_atom": 0.12, "mean_states_per_eV_per_atom_in_ranges_from_the_fermi_level": {"−1.5 to 0 eV": 0.56, "−0.3 to 0 eV": 0.14, "0 to 0.3 eV": 0.28, "0 to 1.5 eV": 0.51}, "shares_at_the_fermi_level_percent": {"Zr 4d": 43, "As 4p": 22, "Pd 4d": 16, "Ni 3d": 14, "As 4s": 1, "the rest": 4}, "states_at_the_fermi_level_per_eV_per_atom_of_its_element": {"Zr 4d": 0.18, "Ni 3d": 0.18, "Pd 4d": 0.066, "As 4s": 0.004, "As 4p": 0.069}}, "ground_state": {"method": "r²SCAN", "program": "our DFT code", "energy_above_hull_meV_per_atom": 19, "magnetic_order": "none"}, "notes_on_the_results": {"notes": ["Within 1.5 eV of the Fermi level the density of states, per eV and atom and averaged over about 0.1 eV, is highest (1.03) at −0.80 eV. Within 1.5 eV of the Fermi level it is lowest (0.11) at −0.05 eV."]}, "run_times": {"this_property": ["Our DFT code, r²SCAN single point with density of states (11 atoms, 270 k-points, 1,530-point k-mesh for the density of states): 92 s on 16 vCPUs (AMD EPYC)."]}}